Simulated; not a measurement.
{"formula": "Y2PdZn3Al4", "space_group": "P-4m2", "property": "plasma frequency and Fermi velocity", "method": {"name": "r²SCAN", "program": "The DFT code and BoltzTraP2 26.3.1", "known_error": "In our tests on 28 metals, its plasma frequencies missed the measured ones by 13% in the median and were mostly too high, most of all in the magnets Fe and FeSn, at 1.7 and 2.6 times the measured."}, "notes": ["BoltzTraP2 interpolated the bands from 276 irreducible k-points. The sums over the Fermi surface are at 300 K, without spin–orbit coupling. The plasma frequency is Drude's, unscreened. All electrons are taken to have one mean free path λ, which isn't calculated. Correlations that make electrons heavier are left out."], "structure": {"cell": {"a": 4.137, "c": 10.667}, "sites": [["Y", "2g", 0, 0.5, 0.2495], ["Pd", "1a", 0, 0, 0], ["Zn", "1b", 0.5, 0.5, 0], ["Zn", "2g", 0, 0.5, 0.6412], ["Al", "1c", 0.5, 0.5, 0.5], ["Al", "1d", 0, 0, 0.5], ["Al", "2g", 0, 0.5, 0.8698]], "relaxed_in": "r²SCAN", "starting_structure": "a calculated one from the Alexandria database"}, "values": {"plasma_frequency_eV": 5.03, "rms_fermi_velocity_1e5_m_per_s": 6.68, "resistivity_times_mean_free_path_1e-16_ohm_m2": 14.0, "lowest_plasma_frequency_eV": 4.92, "highest_plasma_frequency_eV": 5.09, "resistivity_times_mean_free_path_along_best_axis_1e-16_ohm_m2": 13.7, "resistivity_times_mean_free_path_along_worst_axis_1e-16_ohm_m2": 14.6}, "ground_state": {"method": "r²SCAN", "program": "dft", "energy_above_hull_meV_per_atom": 48, "magnetic_order": "none"}, "notes_on_the_results": {"notes": ["The plasma frequency is 5.09 eV in the ab plane and 4.92 along c, with a root mean square of 5.03. On their own k-mesh, these sums have 0.40 states per eV and atom at the Fermi level.", "The resistivity times λ is 13.7 × 10⁻¹⁶ Ω m² in the ab plane and 14.6 along c, with a harmonic mean of 14.0."]}, "run_times": {"this_property": ["r²SCAN single point with band energies (10 atoms, 256 k-points, bands at 50 k-points): 18 s on 4 vCPUs (AMD EPYC).", "r²SCAN single point with band energies, 4 runs (10 atoms, 256 k-points): from 9 s (bands at 276 k-points) to 15 s (bands at 320 k-points) on 16 vCPUs (AMD EPYC), summing to 48 s.", "BoltzTraP2, band interpolation and Boltzmann transport, 3 runs (10 atoms, 6 bands): from 6 s (50 irreducible k-points) to 7 s (276 irreducible k-points) on 4 vCPUs (AMD EPYC), summing to 20 s.", "Together these used 15 vCPU-minutes."]}}